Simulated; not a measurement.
{"formula": "LiGaCl4", "space_group": "P2_1/c", "property": "band gap", "method": {"name": "HSE06, without phonons or spin–orbit coupling, but for the values that name the coupling", "program": "dft"}, "values": {"band_gap_eV": 6.06, "gap_type": "direct", "valence_top_at": "Γ", "conduction_bottom_at": "Γ", "least_direct_gap_eV": 6.06, "band_gap_with_spin_orbit_eV": 6.04}, "structure": {"cell": {"a": 7.026, "b": 6.546, "c": 12.919, "beta": 92.95}, "sites": [["Li", "4e", 0.1488, 0.019, 0.3683], ["Ga", "4e", 0.2987, 0.1734, 0.6021], ["Cl", "4e", 0.0699, 0.1894, 0.1903], ["Cl", "4e", 0.1871, 0.6358, 0.0674], ["Cl", "4e", 0.3096, 0.1819, 0.9509], ["Cl", "4e", 0.432, 0.6767, 0.8086]], "relaxed_in": "r²SCAN", "starting_structure": "a calculated one from the Materials Project"}, "ground_state": {"method": "r²SCAN", "program": "dft", "energy_above_hull_meV_per_atom": 0, "band_gap_eV": 5.19, "magnetic_order": "none"}, "notes_on_the_results": {"notes": ["The gap with spin–orbit coupling is HSE06's, less the 0.02 eV that the coupling takes from the gap in r²SCAN on this structure."], "on_the_method": {"known_error": "In our tests on 19 halides to which it gave over 6 eV, HSE06 was 2 eV narrower than the measured gap on average."}}, "run_times": {"this_property": ["HSE06 single point with band energies (24 atoms, 8 k-points, bands at 4 k-points): 23 s on 16 vCPUs (AMD EPYC).", "r²SCAN+SOC single point with band energies (24 atoms, 18 k-points, with a search for the band edges over many further k-points): 22 s on 16 vCPUs (AMD EPYC).", "Together these used 12 vCPU-minutes.", "Of these, the runs added for a study of the band edges with spin–orbit coupling (methods run: r²SCAN+SOC) used 5.9 vCPU-minutes.", "A calculation may also rest on runs that weren't added for it."]}}